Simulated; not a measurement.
{"formula": "ScZrRhIr", "space_group": "F-43m", "property": "Mössbauer parameters", "of": {"nucleus": "193Ir"}, "method": {"name": "r²SCAN", "program": "dft", "known_error": "In our tests its isomer shifts missed 7 measured ones by 0.12 mm/s on average, of a range of 2.5, but none was in an alloy."}, "notes": ["The parameters are for atoms at rest. They are calculated with harder PAW data than usual. Velocities are for the γ ray of 73 keV.", "The isomer shift is against Ir metal, from the density at the nucleus by a straight line that is fitted to the measured shifts of 7 sites. So few sites make the known error itself unsure, and five of them are complex ions, which we calculated in salts of our own choice.", "The values leave out spin–orbit coupling."], "values": {"sites": {"Ir": {"isomer_shift_mm_per_s": 1.91, "quadrupole_splitting_mm_per_s": 0}}}, "structure": {"cell": {"a": 6.506}, "sites": [["Sc", "4a", 0, 0, 0], ["Zr", "4b", 0.5, 0.5, 0.5], ["Rh", "4c", 0.25, 0.25, 0.25], ["Ir", "4d", 0.75, 0.75, 0.75]], "relaxed_in": "r²SCAN", "starting_structure": "a calculated one from the Alexandria database"}, "ground_state": {"method": "r²SCAN", "program": "dft", "energy_above_hull_meV_per_atom": 34, "magnetic_order": "none"}, "notes_on_the_results": {"notes": ["By Löwdin's projections, Ir's d orbitals hold 8.06 electrons. These counts move charge from anions to cations, so they compare only between sites with like neighbours, and to about 0.03 electron."]}, "run_times": {"this_property": ["r²SCAN single point with electric field gradients, 2 runs (4 atoms, 800 eV cutoff): 34 s (18×18×18 k-mesh) and 91 s (24×24×24 k-mesh) on 4 vCPUs (AMD EPYC).", "r²SCAN single point (4 atoms, 15×15×15 k-mesh): 15 s on 4 vCPUs (AMD EPYC).", "Together these used 9.3 vCPU-minutes."]}}